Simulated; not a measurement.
{"formula": "RhGeRuO6", "space_group": "P4_2nm", "property": "magnetic moments under pressure", "method": {"name": "r²SCAN, from cells of slightly less and more volume with the shape and atoms relaxed, at 0 K", "program": "dft", "known_error": "In our tests of r²SCAN on three strongly magnetic metals, the net moment's fall with pressure was within 12% of the measured one in two of them, but three times too small in YFe₂, and in 29 crystals whose d ln m/d ln V was 1 or more, another meta-GGA found no magnetic order in half, and typically differed by a factor of two in the rest."}, "notes": ["The remaining notes are on the crystal's structure and ground state.", "Without a U, r²SCAN can turn an insulating oxide or halide with moments into a metal.", "r²SCAN can give a metal moments that are too large, or that the real one lacks, and can choose the wrong order."], "caution": "The crystal's structure or ground state is in some doubt; see the notes after the results.", "structure": {"cell": {"a": 4.465, "c": 9.11}, "sites": [["Rh", "2a", 0, 0, 0], ["Ge", "2a", 0, 0, 0.3324], ["Ru", "2a", 0, 0, 0.6634], ["O", "4c", 0.1899, 0.1899, 0.495], ["O", "4c", 0.1938, 0.1938, 0.1719], ["O", "4c", 0.2003, 0.2003, 0.8313]], "relaxed_in": "r²SCAN", "starting_structure": "a calculated one from the Alexandria database"}, "values": {"log_moment_slope_with_log_volume": 1.35, "hydrostatic_bulk_modulus_GPa": 260}, "ground_state": {"method": "r²SCAN", "program": "dft", "energy_above_hull_meV_per_atom": 47, "magnetic_order": "ferromagnetic"}, "notes_on_the_results": {"notes": ["With 2% less and more volume (steps of 0.02 in ln V), and the shape and atoms relaxed, in the same magnetic order, the pressure changes by +5.45 and −4.94 GPa, which is a bulk modulus of 260 GPa. Each 1% of volume changes a by 0.39% and c by 0.22%.", "The integral of the spin density's size, which is 0.18 μB per atom, changes by −2.70% when squeezed and by +2.70% when stretched, so d ln m/d ln V is 1.35. The net moment doesn't change.", "The remaining notes are on the crystal's structure and ground state.", "The ground state leaves out spin–orbit coupling, which is strong on Ru, and can change or remove the moments, and with them the order and any gap."]}, "run_times": {"this_property": ["r²SCAN relaxation in a fixed cell, 5 runs (18 atoms, 486 k-points, spin-polarised): from 61 s (4 steps) to 1.8 min (5 steps) on 16 vCPUs (Intel Xeon), summing to 6.7 min."]}}